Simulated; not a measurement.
{"formula": "MnCr2S4", "space_group": "Fd-3m", "property": "relaxed structure and ground state", "method": {"name": "PBEsol", "program": "dft", "in_general": "The crystal is relaxed with density functional theory in a plane-wave PAW code, using PBEsol, a GGA functional, with spin. DFT starts from a learned potential's guess (PET-MAD or PET-OMat) where that lies near the starting structure, and from the starting structure too where the guess goes far. A few collinear magnetic orders are tried wherever a moment survives, and the relaxation keeps the starting symmetry unless such an order lowers it. All this is at 0 K, for perfectly ordered crystals, without zero-point energy, spin–orbit coupling, a Hubbard U or long-range dispersion forces.", "caveats": ["The ground state's runs didn't search the filling of the open d or f shell, so a state of lower energy, perhaps with a gap, may have been missed."]}, "structure": {"origin_choice": 2, "cell": {"a": 9.859}, "sites": [["Mn", "8a", 0.125, 0.125, 0.125], ["Cr", "16d", 0.5, 0.5, 0.5], ["S", "32e", 0.2606, 0.2606, 0.2606]], "relaxed_in": "PBEsol", "starting_structure": "a measured one from the Crystallography Open Database", "before_relaxation": {"space_group": "Fd-3m", "origin_choice": 2, "cell": {"a": 10.11}, "sites": [["Mn", "8a", 0.125, 0.125, 0.125], ["Cr", "16d", 0.5, 0.5, 0.5], ["S", "32e", 0.2613, 0.2613, 0.2613]]}}, "values": {"volume_Å3_per_atom": 17.11, "density_g_per_cm3": 3.98, "formation_energy_eV_per_atom": -0.675, "band_gap_eV": 0.0, "magnetic_order": "ferrimagnetic", "net_spin_moment_μB_per_formula_unit": 1.0, "largest_atomic_spin_moment_μB": 3.67}, "measured": ["Measured at an unlisted temperature: a = 10.110 Å (Raccah et al., Journal of Applied Physics, 1966; COD 9012044). The relaxed volume is 7.3% smaller. In the measured cell, the relaxed fractional coordinates put every atom within 0.02 Å of its measured place."], "notes_on_the_results": {"notes": ["Relaxed MnCr₂S₄: space group Fd-3m, 14 atoms in the primitive cell, 17.11 Å³ per atom, 3.98 g/cm³", "Neighbours: Mn has 4 S at 2.32 Å [MnS₄ tetrahedron]. Cr has 6 S at 2.36 Å [CrS₆ octahedron, angles 85 to 95°]. S has 1 Mn at 2.32 Å and 3 Cr at 2.36 Å. The shortest Cr–Cr distance is 3.49 Å.", "Formation energy: −0.675 eV per atom, from α-Mn (space group I-43m, taken as ferrimagnetic, unlike the real metal), bcc Cr (space group Im-3m) and orthorhombic S₈ (space group Fddd).", "Magnetism: ferrimagnetic, with a net moment of 1.00 μB per formula unit (μ₀M = 0.097 T). Spins are parallel out to 3.49 Å, and opposed in all of the Cr–Mn pairs at 4.09 Å and in none of the Mn–Mn pairs at 4.27 Å. The moments within atomic spheres, whose radii are about 0.4 of each atom's shortest bond and so grow with it, are Mn −3.67, Cr 2.42, S −0.06 μB.", "This is the lowest state found from nine collinear starts. On the structure relaxed from parallel spins, rougher runs with fewer k-points give the states these energies in meV per Mn or Cr atom, by the share of pairs that are opposed: this order (none of Cr–Cr at 3.52 Å and all of Cr–Mn at 4.13 Å), −57; none of Cr–Cr at 3.52 Å and half of Cr–Mn at 4.13 Å, −47; 2/3 of Cr–Cr at 3.52 Å and half of Cr–Mn at 4.13 Å, −41; parallel, 0. With each relaxed and with the full k-points, this state lies 69 meV per Mn or Cr atom below parallel spins. The list leaves out further states, from −39 up.", "Band gap (PBEsol): none, or under 0.05 eV, as the valence and conduction bands touch or nearly do. The density of states at the Fermi level, averaged over about 0.1 eV, is under 0.02 per eV per atom. It is a half-metal: the majority spin has a gap of 0.76 eV, with the Fermi level 0.49 eV above the gap's lower edge."]}, "run_times": {"this_calculation": ["PBEsol single point, 12 runs (14 atoms, spin-polarised): from 6 s (4×4×4 k-mesh) to 17 s (5×5×5 k-mesh, light settings) on 4 vCPUs (AMD EPYC), summing to 1.8 min.", "PBEsol single point, 2 runs (28 atoms, spin-polarised): 35 s (64 k-points, light settings) and 40 s (216 k-points) on 16 vCPUs.", "PBEsol relaxation, 2 runs (14 atoms, 4×4×4 k-mesh, spin-polarised): 7 s (5 steps) and 9 s (4 steps) on 4 vCPUs (AMD EPYC).", "PBEsol relaxation, 3 runs (spin-polarised): from 6 s (14 atoms, 6×6×6 k-mesh, 3 steps) to 19 s (28 atoms, 36 k-points, 6 steps) on 16 vCPUs (AMD EPYC), summing to 31 s.", "PBEsol single point with band energies, 2 runs (14 atoms, 432 k-points, spin-polarised): 7 s (bands at 45 k-points) and 12 s (bands at 132 k-points) on 16 vCPUs (AMD EPYC).", "PBEsol single point with band energies, 4 runs (14 atoms, 432 k-points, spin-polarised): from 9 s (bands at 2 k-points) to 12 s (bands at 17 k-points) on 4 vCPUs (AMD EPYC), summing to 43 s.", "Together these used 44 vCPU-minutes."]}}